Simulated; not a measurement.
{"material": "amorphous Sb₄₆Ge₁₃Se₄₁", "nominal_atomic_percent": {"Ge": 13.0, "Sb": 46.0, "Se": 41.0}, "how_its_cells_were_made": "A learned potential (a NEP) cooled 6 melts of about 100 atoms (starting temperature 1200 K) at 0.7 K/ps, under 0.3 GPa, and another, PET-MAD, annealed them. VASP, in r²SCAN+rVV10 without spin, then relaxed each glass's atoms and volume at 0 K. The melts were cooled under a load, which was chosen to bring six trial glasses near their measured densities. So fast a quench leaves more disorder than a real glass has, and the composition may really crystallise or unmix.", "cell": "Number 2 of 6. One cell's values scatter about the glass's.", "atoms_in_the_cell": {"Ge": 13, "Sb": 46, "Se": 41}, "structure": {"method": "A learned potential's quench, last relaxed in r²SCAN+rVV10 by our DFT code.", "cubic_cell_side_angstrom": 14.522, "positions_angstrom": {"Ge": [[6.73, 10.75, 12.24], [0.19, 5.52, 1.29], [3.06, 9.01, 11.24], [12.52, 9.72, 7.74], [12.19, 5.92, 7.61], [9.45, 11.38, 9.69], [9.62, 2.47, 9.06], [0.15, 11.37, 12.87], [2.16, 9.34, 2.39], [11.56, 13.13, 5.54], [0.37, 4.13, 12.45], [8.5, 11.88, 6.74], [14.52, 6.65, 7.12]], "Sb": [[4.6, 12.28, 11.57], [9.64, 2.49, 1.28], [1.79, 5.47, 8.73], [0.33, 0.68, 6.2], [2.32, 1.75, 14.37], [9.62, 4.85, 10.25], [0.81, 7.57, 10.57], [12.97, 8.95, 4.0], [4.2, 0.8, 6.65], [13.33, 0.61, 12.84], [12.76, 7.49, 0.13], [7.95, 6.35, 8.62], [6.94, 8.43, 10.78], [5.86, 7.53, 0.38], [8.91, 12.57, 2.61], [8.7, 6.03, 14.38], [9.08, 9.89, 1.42], [7.38, 0.59, 11.78], [14.16, 9.65, 1.46], [12.91, 0.68, 2.55], [6.06, 13.82, 9.57], [6.41, 11.51, 3.54], [4.14, 1.43, 9.43], [0.49, 6.97, 4.45], [5.11, 1.17, 3.17], [6.02, 4.21, 8.46], [10.9, 9.69, 13.76], [7.63, 8.94, 4.31], [6.46, 10.35, 0.37], [4.23, 7.0, 5.37], [11.41, 6.87, 2.62], [2.17, 13.86, 10.02], [2.33, 2.85, 5.92], [10.45, 1.37, 3.88], [12.89, 12.89, 9.81], [12.19, 6.14, 10.39], [9.48, 7.74, 12.18], [0.66, 11.93, 4.15], [2.79, 5.41, 2.41], [3.03, 7.67, 0.59], [2.21, 13.25, 7.18], [11.67, 3.42, 5.7], [5.03, 13.52, 1.17], [7.72, 3.02, 4.91], [8.69, 3.64, 12.75], [6.08, 2.67, 0.89]], "Se": [[12.07, 12.96, 12.31], [9.47, 4.79, 5.74], [4.02, 4.25, 0.32], [4.55, 0.53, 13.56], [0.29, 8.93, 7.88], [0.8, 13.87, 13.91], [7.56, 14.14, 0.87], [11.53, 1.85, 7.82], [1.32, 6.25, 12.85], [7.7, 4.19, 2.47], [10.09, 11.12, 5.14], [2.85, 2.52, 3.35], [3.87, 6.86, 8.05], [14.42, 0.6, 9.87], [8.77, 12.03, 11.9], [2.42, 11.72, 2.2], [11.54, 10.15, 9.98], [0.4, 11.35, 10.38], [2.45, 10.28, 13.18], [12.63, 12.65, 3.19], [9.7, 13.3, 8.26], [11.49, 0.4, 0.42], [7.88, 10.21, 8.37], [1.4, 14.37, 3.96], [2.32, 9.05, 4.84], [2.12, 2.62, 11.94], [5.63, 4.36, 5.75], [13.28, 11.85, 6.83], [6.2, 7.23, 3.02], [4.82, 7.43, 11.98], [6.58, 12.86, 5.81], [4.06, 10.49, 9.67], [6.47, 3.07, 11.39], [10.97, 4.58, 0.14], [5.99, 8.6, 6.36], [7.6, 2.08, 7.84], [13.44, 3.86, 10.57], [11.14, 7.98, 6.83], [13.17, 4.99, 3.24], [14.2, 3.37, 0.09], [9.84, 0.93, 10.86]]}}, "density": {"method": "The volume that VASP's r²SCAN+rVV10 gave after the learned potential's quench.", "known_error": "It was about 4% under the measured density in 32 chalcogenide glasses and films.", "g_per_cm3": 5.3}, "thermal_conductivity": {"method": "Calculated by the harmonic theory of Allen and Feldman, in r²SCAN+rVV10 without spin, by our plane-wave PAW DFT code. That relaxed the cell's atoms again at its volume, to 0.003 eV/Å, and found its force constants by perturbation theory, at 300 eV and Γ. They were interpolated to 4×4×4 wavevectors. The long-ranged forces of the Born charges are left out in this cell, where the filled and empty levels at that k-point, which may be a defect's, lie within 0.5 eV, and the levels there are smeared by 0.05 eV. A mode's diffusivity sums its couplings to the others by the heat flux, and we gave that sum's delta function a Gaussian's standard deviation of 0.35 meV, which is four spacings of the lower half of the modes. The modes have Bose–Einstein statistics, and the structure is frozen at every temperature. Anharmonicity, the long free paths of sound waves, any electrons' heat and a film's interfaces are left out.", "known_error": "It usually reads low, and it failed its check on changes. For about 35 chalcogenide glasses and films at room temperature, it gave a median of about 0.75 of the measured value, and 0.6 to 1.15 for eight in ten. Most bulk selenides read about 0.7, as did Ge₂Sb₂Te₅, the best-measured film, while one laboratory's films and two Te-rich glasses mostly read high. It followed the changes among bulk Ge–Ga–Se glasses, but among like tellurides it did worse than assuming none. Other temperatures are unchecked, and many such glasses soften or crystallise below 600 K.", "at_300_k_w_per_m_k": 0.16, "along_x_y_and_z_at_300_k_w_per_m_k": [0.162, 0.15, 0.168], "by_temperature_w_per_m_k": {"100 K": 0.147, "150 K": 0.155, "200 K": 0.158, "250 K": 0.159, "300 K": 0.16, "400 K": 0.161, "500 K": 0.161, "600 K": 0.161}}, "run_times": ["r²SCAN+rVV10 relaxation, perturbation theory and Allen–Feldman sums in our DFT code (100 atoms): 1,061 s on 16 vCPUs (AMD EPYC)."]}